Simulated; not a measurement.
{"film": "amorphous In–Ga–Zn oxide (In:Ga:Zn = 5:1:6)", "defect": "one added H", "method": "Plane-wave PAW DFT in VASP 6.6.1, with the potentials In_d, Ga_d_GW, Zn, O and H, at 450 eV, in a periodic amorphous cell of about 72 metal atoms, made self-consistent at the one k-point (¼, ¼, ¼). Each run begins with a rough one in PBEsol, which in a charged cell gives a BRMIX warning, as it starts from neutral atoms. Every run is a single point at a structure that r²SCAN relaxed in our DFT code, in a cell that a learned potential had quenched. A defect's structure is a minimum from a search about one site. It needn't be the lowest there, nor its charge the stable one. The cell has one defect for about 100 O, and a uniform background cancels any charge. Its O are matched to the perfect film's by the least movement, which also names any vacant site, and a distance from the defect is from the nearest of that site and its H. r²SCAN and LAK are meta-GGAs, and HSE06 is a screened hybrid. A shift is a core electron's binding energy, as XPS sees it, less its element's mean in the perfect cell. An initial-state shift has no hole, and is that of the depth of r²SCAN's 1s level, for the metals too. A shift with the hole comes from the cost in total energy of taking an electron from one atom's O 1s, In 3d, Ga 2p or Zn 2p shell and out of the cell, while the valence electrons relax, without spin, and the atoms and the other core electrons are held. That cost less the 1s level's depth is set against its mean over eight O, or two atoms of that metal, drawn at random from the perfect cell, and the difference is added to the initial-state shift. A defect's cell is aligned with the perfect one on the levels of the half of the atoms that lie furthest from the defect. The atoms described are any hydroxyl's O, the nearest metal to any H on metal and, where electrons are trapped, the nearby metal or pair of metals whose spheres gain most s electrons in r²SCAN. Beside an H, those must also match the metals that hold the electrons in our DFT code. If that leaves no O or no metal, the most changed one is added, which is that within 4 Å whose 1s level the defect moves most, up or down. In, Ga and Zn count as bonded to O within 2.65, 2.35 and 2.5 Å, and to H within 2.45, 2.2 and 2.25, and H to O within 1.3.", "film's_making": "The film is modelled by 7 cubic, periodic and stoichiometric cells of 162 atoms, with no surface and no hydrogen of their own. A learned potential cooled each from a melt, at 10 K/ps from 1,900 to 700 K, at no pressure. 1 more of this film's cells was dropped for beginning to crystallise. r²SCAN relaxed the cells to zero pressure, though a cube keeps a shear stress of about 1 GPa, and aged them: it put a vacancy (neutral, and +2) or a proton at each O, or a hydride beside each metal atom, relaxed, undid that and relaxed again, and kept any form that was over 0.04 eV lower with no O–O or metal–metal bond. A wider search can still find lower ones. A sputtered or ALD film isn't made so, and its structure may differ.", "known_errors": "An initial-state shift can have the wrong sign beside a defect: in our first 450 or so defects, r²SCAN's hole added 0.4 to 1.0 eV at a hydroxyl, and took 0.3 to 1.0 eV from a metal with trapped electrons, 0.2 ± 0.1 from a hydride's metal and 0.1 ± 0.2 from an O beside a vacancy. Beside a charged defect that was alone, with no free carriers, the shifts would be roughly 0.2 eV higher for each positive charge and lower for each negative one, which can be 100% of them, and that isn't added. The few drawn atoms leave the zero of the shifts with a hole unsure by about 0.04 eV, or 8% of a shift of 0.5 eV. In five defects' cells, a cutoff of 600 eV or four k-points moved r²SCAN's shifts by at most 0.01 eV, or 2% of their mean size. Between gases, such shifts were within about 5% of those of PySCF with all electrons, though each metal had only two or three gases. No larger cell was tried, and no second code has repeated a film.", "lab_check": "Against hydroxyls' measured O 1s shifts in eight crystalline hydroxides and oxyhydroxides, r²SCAN's were 14% (0.16 eV) off on average, mostly too small, which passes our bar of 25%. LAK's and HSE06's were 12% off. In amorphous InGaZnO₄, ZnGa₂O₄ and ZnAl₂O₄, seven separations of O 1s from a metal's line, less the same in that metal's own oxide, were 92% (0.23 eV) off in r²SCAN, which misses that bar, though the sources themselves scatter by 0.1 to 0.3 eV. The shifts of metal–metal bonds in GaSe and InSe had the right sign and were 33% too small, but are too few for a test. No shift at a vacancy or a hydride was checked.", "series": "XPS shifts: added H atoms in amorphous In–Ga–Zn oxide (In:Ga:Zn = 5:1:6)", "cell": {"name": "cell 4, site 81", "atoms_with_no_defect": "In30 Ga6 Zn36 O90", "side_Å": 12.75, "film's_density_g/cm³": 6.14}, "charge": "+1", "hydrogen_is": "a hydroxyl", "atoms_within_4_Å_of_the_defect_or_described_below,_by_their_numbers_in_this_cell,_xyz_in_Å": "H 162: 0.00 0.00 0.00; O 81: 0.43 -0.16 0.88; O 147: -0.63 1.03 -1.06; Zn 62: -1.20 -0.38 2.02; Zn 43: -0.78 2.20 0.54; In 20: 1.06 0.53 -2.19; Zn 64: 2.13 1.41 1.07; In 1: 1.62 -1.79 1.67; O 105: 2.38 1.63 -0.92; In 12: -2.27 0.30 -2.08; O 110: 1.60 -1.62 -2.11; O 104: -2.00 1.49 1.90; O 97: -2.76 -1.25 1.22; O 74: 0.91 2.98 1.23; O 101: -0.59 -0.60 -3.25; O 93: -0.12 -2.94 1.85; O 121: 2.29 -0.06 2.67; In 14: -0.26 -2.66 -2.59; Zn 41: -3.55 0.59 0.99; O 148: 3.11 -2.05 0.22; O 146: -0.49 -0.81 3.75; O 127: -3.56 1.38 -0.80; O 158: -3.00 -1.63 -1.89; In 26: -2.73 -2.85 -0.16", "atoms": [{"line": "O 1s of atom 81", "is": "a hydroxyl's O", "neighbours_(and_how_many_O_each_metal_has)": "Zn at 2.01 Å (4 O), In at 2.17 Å (5 O), Zn at 2.32 Å (5 O); H at 0.990 Å", "from_the_defect_Å": 0.99, "in_the_perfect_film": "Zn at 2.02 Å (4 O), In at 2.14 Å (5 O), Zn at 2.24 Å (5 O), In at 2.36 Å (6 O)", "moved_from_there_Å": 0.41, "initial-state_shift_in_r²SCAN_eV": 0.53, "of_which_the_change_from_the_perfect_film_eV": 0.7, "shift_with_the_hole_eV": {"r²SCAN": 1.19, "LAK": 1.32, "HSE06": 1.21}}, {"line": "In 3d of atom 14", "is": "the most changed metal within 4 Å", "neighbours": "O at 2.05, 2.13, 2.14, 2.18 and 2.19 Å; nearest metal Ga at 3.05 Å", "from_the_defect_Å": 3.72, "in_the_perfect_film": "O at 2.03, 2.10, 2.14, 2.15 and 2.18 Å; nearest metal Ga at 3.08 Å", "moved_from_there_Å": 0.12, "initial-state_shift_in_r²SCAN_eV": 0.07, "of_which_the_change_from_the_perfect_film_eV": 0.18, "shift_with_the_hole_eV": {"r²SCAN": 0.08, "LAK": 0.08, "HSE06": 0.1}}], "other_atoms_within_4_Å": {"columns": "the atom (and its neighbours), its distance from the defect in Å, its initial-state shift in r²SCAN, and the change in that from the perfect film, in eV", "rows": ["O 147 (In2Zn, was In2Zn2) 1.61 0.04 -0.01", "Zn 62 (4 O) 2.38 0.13 -0.03", "Zn 43 (4 O) 2.39 -0.13 -0.02", "In 20 (6 O) 2.49 0.26 0.09", "Zn 64 (5 O) 2.77 0.28 0.18", "In 1 (5 O) 2.93 0.38 0.09", "O 105 (InGaZn) 3.03 0.06 0.15", "In 12 (5 O) 3.09 -0.02 0.00", "O 110 (In4) 3.10 -0.02 0.01", "O 104 (Zn4) 3.14 0.16 0.07", "O 97 (InZn3) 3.27 0.36 0.07", "O 74 (InZn3) 3.35 -0.07 0.12", "O 101 (In3Ga) 3.36 0.12 0.03", "O 93 (In3) 3.48 -0.02 -0.01", "O 121 (InZn3) 3.51 0.11 -0.03", "Zn 41 (4 O) 3.73 -0.12 0.04", "O 148 (In2Zn2) 3.73 0.25 0.05", "O 146 (InZn3) 3.87 0.32 0.03", "O 127 (InGaZn) 3.90 0.50 0.06", "O 158 (In2Zn) 3.90 -0.05 0.11", "In 26 (5 O) 3.95 0.02 0.07"]}, "initial-state_shifts_in_r²SCAN_of_the_cell's_89_O_other_than_a_hydroxyl's": {"mean_change_from_the_perfect_film_of_the_13_within_4_Å_eV": 0.05, "greatest_eV": {"here": 1.0, "at_the_same_sites_in_the_perfect_film": 1.01}, "number_over_+0.8_eV": {"here": 2, "at_the_same_sites_in_the_perfect_film": 1}}, "rough_addition_to_the_shifts_beside_the_defect_if_it_were_alone,_with_no_background_or_free_carriers,_as_a_point_charge_in_the_film's_calculated_static_permittivity_eV": 0.19, "mean_seconds_for_one_hole_on_16_vCPUs,_with_the_last_two_starting_from_r²SCAN's_orbitals": {"the start in PBEsol": 300, "r²SCAN": 516, "LAK": 655, "HSE06": 2860}, "run_times": ["r²SCAN ground state, with core levels and field gradients, in VASP, 2 runs (162 to 163 atoms): 558 to 742 s each on 16 vCPUs (AMD EPYC).", "single points with a core hole in r²SCAN, then LAK, then HSE06, in VASP, 2 runs (163 atoms): 4,330 to 4,336 s each on 16 vCPUs (AMD EPYC, Intel Xeon).", "LAK ground state, with core levels and field gradients, in VASP (163 atoms): 909 s on 16 vCPUs (AMD EPYC).", "HSE06 ground state, with core levels and field gradients, in VASP (163 atoms): 3,109 s on 16 vCPUs (AMD EPYC)."]}